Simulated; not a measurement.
{"formula": "Ag3InF6", "space_group": "R-3c", "property": "phonon spectrum", "method": {"name": "harmonic phonons by finite displacements in r²SCAN", "program": "Our DFT code for the forces and phonopy 4.13 for the interpolation, with our own scripts for the force constants and sums", "known_error": "In our tests of r²SCAN, 11 of 136 crystals with a measured structure had an imaginary mode, and in 7 crystals whose lowest mode was at 20i to 73i cm⁻¹, VASP's lay within 9 cm⁻¹ of it."}, "notes": ["The force constants are from frozen waves at 4 distinct wavevectors, on a superlattice that is at least 13 Å across.", "The LO–TO splitting is from Born charges and ε∞ found by perturbation theory in our DFT code with r²SCAN.", "The zone's boundary is listed only where a wave doubles the cell.", "The dispersion's lines are in the reciprocal axes of the conventional cell, and run from Γ up to the wave that doubles the primitive cell. A point with * is interpolated, which is least sure for the lowest branches, and can make a real mode imaginary. At ζ = 0 the longitudinal modes have their shift for that direction.", "A negative frequency is an imaginary one.", "Wavevectors q are in the reciprocal axes of the conventional cell.", "The remaining notes are on the crystal's structure and ground state.", "r²SCAN puts Cu's and Ag's filled d levels too high, so such a compound's gap is typically 1 to 2 eV too narrow, and can close."], "caution": "Some of these results are doubtful; see the notes after them.", "structure": {"cell": {"a": 9.885, "c": 11.157}, "sites": [["Ag", "18e", 0.2243, 0, 0.25], ["In", "6b", 0, 0, 0], ["F", "36f", -0.0033, 0.1652, 0.6138]], "relaxed_in": "r²SCAN", "starting_structure": "a calculated one from the Open Quantum Materials Database"}, "values": {"has_imaginary_modes": true, "most_imaginary_frequency_cm-1": -18, "most_imaginary_at": "q = (0, 1/2, 1)", "highest_frequency_cm-1": 481, "optical_frequencies_at_gamma_cm-1": [5, 28, 28, 52, 52, 55, 62, 62, 64, 72, 75, 82, 82, 86, 86, 105, 109, 109, 110, 110, 126, 127, 127, 129, 132, 159, 162, 162, 168, 185, 185, 195, 195, 210, 214, 214, 216, 218, 218, 235, 235, 260, 261, 261, 284, 356, 356, 390, 390, 415, 415, 433, 433, 433, 451, 474, 481], "frequencies_at_zone_boundary_cm-1": {"q = (0, 1/2, 1)": [-18, 26, 27, 36, 41, 41, 51, 56, 57, 59, 60, 62, 68, 72, 74, 78, 82, 90, 109, 110, 112, 113, 116, 126, 129, 132, 138, 144, 147, 161, 163, 167, 178, 192, 192, 206, 208, 212, 214, 221, 224, 229, 245, 246, 261, 263, 267, 275, 344, 362, 370, 386, 414, 424, 428, 449, 461, 468, 478, 479], "q = (1/2, 0, 1/2)": [23, 23, 31, 31, 40, 40, 46, 46, 54, 54, 61, 61, 74, 74, 74, 74, 88, 88, 105, 105, 120, 120, 121, 121, 132, 132, 142, 142, 145, 145, 158, 158, 190, 190, 203, 203, 204, 204, 218, 218, 226, 226, 248, 248, 265, 265, 272, 272, 364, 364, 371, 371, 425, 425, 437, 437, 459, 459, 478, 478], "q = (0, 0, 3/2)": [27, 27, 46, 46, 46, 46, 51, 51, 51, 51, 57, 57, 74, 74, 74, 74, 79, 79, 111, 111, 121, 121, 121, 121, 132, 132, 147, 147, 147, 147, 176, 176, 185, 185, 185, 185, 214, 214, 214, 214, 226, 226, 257, 257, 257, 257, 266, 266, 357, 357, 357, 357, 440, 440, 440, 440, 455, 455, 480, 480]}, "dispersion_cm-1": {"(ζ, 0, 0)": {"ζ = 0": [0, 0, 0, 5, 28, 29, 52, 52, 55, 62, 62, 64, 72, 75, 82, 82, 86, 86, 105, 109, 110, 110, 111, 126, 127, 129, 132, 132, 159, 162, 162, 168, 185, 186, 195, 202, 210, 214, 214, 216, 218, 232, 235, 260, 261, 261, 273, 284, 356, 356, 390, 390, 415, 425, 433, 433, 451, 468, 474, 481], "ζ = 3/4*": [-17, 26, 27, 35, 44, 47, 48, 52, 58, 59, 63, 65, 67, 72, 78, 78, 81, 82, 106, 106, 114, 117, 120, 122, 127, 137, 138, 141, 155, 158, 167, 168, 178, 186, 196, 202, 204, 207, 216, 220, 226, 233, 242, 247, 263, 266, 269, 272, 349, 357, 368, 378, 419, 431, 437, 448, 456, 462, 479, 479], "ζ = 3/2": [-18, 26, 27, 36, 41, 41, 51, 56, 57, 59, 60, 62, 68, 72, 74, 78, 82, 90, 109, 110, 112, 113, 116, 126, 129, 132, 138, 144, 147, 161, 163, 167, 178, 192, 192, 206, 208, 212, 214, 221, 224, 229, 245, 246, 261, 263, 267, 275, 344, 362, 370, 386, 414, 424, 428, 449, 461, 468, 478, 479]}, "(ζ, ζ, 0)": {"ζ = 0": [0, 0, 0, 5, 28, 29, 52, 52, 55, 62, 62, 64, 72, 75, 82, 82, 86, 86, 105, 109, 110, 110, 111, 126, 127, 129, 132, 132, 159, 162, 162, 168, 185, 186, 195, 202, 210, 214, 214, 216, 218, 232, 235, 260, 261, 261, 273, 284, 356, 356, 390, 390, 415, 425, 433, 433, 451, 468, 474, 481], "ζ = 1/3*": [-15, 22, 27, 31, 40, 44, 48, 55, 59, 59, 60, 66, 69, 70, 73, 78, 83, 87, 105, 111, 112, 114, 114, 127, 128, 135, 140, 142, 152, 153, 160, 166, 171, 196, 197, 208, 208, 214, 217, 219, 220, 226, 242, 252, 259, 264, 270, 277, 349, 367, 369, 379, 420, 426, 427, 446, 460, 465, 477, 479], "ζ = 1/2": [-18, 26, 27, 36, 41, 41, 51, 56, 57, 59, 60, 62, 68, 72, 74, 78, 82, 90, 109, 110, 112, 113, 116, 126, 129, 132, 138, 144, 147, 161, 163, 167, 178, 192, 192, 206, 208, 212, 214, 221, 224, 229, 245, 246, 261, 263, 267, 275, 344, 362, 370, 386, 414, 424, 428, 449, 461, 468, 478, 479]}, "(0, 0, ζ)": {"ζ = 0": [0, 0, 0, 5, 28, 28, 52, 52, 59, 62, 62, 64, 72, 75, 82, 82, 86, 86, 109, 109, 110, 110, 117, 126, 127, 127, 129, 139, 159, 162, 162, 168, 185, 185, 195, 195, 214, 214, 216, 218, 218, 235, 235, 260, 261, 261, 268, 284, 356, 356, 390, 390, 415, 415, 433, 433, 451, 467, 474, 481], "ζ = 3/4*": [12, 12, 17, 34, 41, 41, 42, 52, 52, 63, 63, 65, 73, 74, 74, 82, 82, 84, 108, 108, 111, 115, 115, 118, 134, 134, 136, 142, 147, 169, 169, 170, 182, 182, 197, 197, 200, 200, 217, 217, 227, 241, 241, 245, 267, 267, 270, 271, 352, 352, 377, 377, 422, 422, 445, 445, 448, 464, 478, 481], "ζ = 9/8*": [-17, 32, 32, 43, 43, 44, 48, 56, 56, 60, 60, 61, 68, 68, 80, 80, 80, 82, 105, 113, 113, 114, 123, 123, 134, 134, 135, 136, 163, 165, 165, 177, 177, 177, 195, 195, 204, 204, 219, 219, 227, 234, 245, 245, 264, 266, 266, 270, 351, 351, 368, 368, 430, 430, 446, 446, 450, 461, 480, 480], "ζ = 3/2": [27, 27, 46, 46, 46, 46, 51, 51, 51, 51, 57, 57, 74, 74, 74, 74, 79, 79, 111, 111, 121, 121, 121, 121, 132, 132, 147, 147, 147, 147, 176, 176, 185, 185, 185, 185, 214, 214, 214, 214, 226, 226, 257, 257, 257, 257, 266, 266, 357, 357, 357, 357, 440, 440, 440, 440, 455, 455, 480, 480]}}, "density_of_states": {"bin_width_cm-1": 25, "percent_of_modes": [3, 9, 12, 6, 10, 8, 6, 5, 10, 4, 7, 1, 0, 1, 5, 2, 2, 5, 3, 3], "percent_imaginary": 0.7}, "mean_frequency_cm-1": null, "zero_point_energy_meV_per_atom": null, "vibrational_entropy_J_per_K_mol_atoms": null, "isochoric_heat_capacity_J_per_K_mol_atoms": null}, "ground_state": {"method": "r²SCAN", "program": "our DFT code", "energy_above_hull_meV_per_atom": 33, "magnetic_order": "none"}, "notes_on_the_results": {"notes": ["There are imaginary modes at 1 of the 4 wavevectors that were calculated. The lowest calculated mode is 18i cm⁻¹ at q = (0, 1/2, 1). It has 62% of its kinetic energy on Ag, 20% on In and 17% on F, and moves the atoms mostly along c. Ag moves furthest. So the crystal would probably distort at 0 K, unless zero-point motion prevents it. Heat can make such a structure stable, which harmonic phonons can't show.", "The optical frequencies at Γ are without the shift of the longitudinal modes, which takes none above the highest.", "The sums over the modes don't count as values, since they need every mode to be real. With every imaginary mode, which is 0.7% of all, taken as a real one of the same size, the sums over the zone give a mean frequency of 192 cm⁻¹, a zero-point energy of 35.8 meV per atom, and at 298 K an entropy of 35.6 and a heat capacity of 22.6 J/(K·mol of atoms). The lowest gap in the spectrum runs from 90 to 103 cm⁻¹.", "The remaining notes are on the crystal's structure and ground state.", "Another structure of this formula, one from the Materials Project in space group P2_1/c, lies 20 meV per atom below the crystal."]}, "run_times": {"this_property": ["Our DFT code, r²SCAN single point (20 atoms, 128 k-points): 21 s on 4 vCPUs (AMD EPYC).", "Our DFT code, r²SCAN single point, 49 runs: from 19 s (20 atoms, 128 k-points) to 85 s (40 atoms, 64 k-points) on 16 vCPUs, summing to 39 min.", "Our DFT code, r²SCAN DFPT permittivity and Born charges with their ground state (20 atoms, 108 k-points, further k-points of its own for the field's response): 66 s on 16 vCPUs (AMD EPYC).", "phonopy, phonon spectrum and thermal properties from given force constants (20 atoms): 4 s on 4 vCPUs (AMD EPYC).", "phonopy, phonon density of states from given force constants (20 atoms): 2 s on 4 vCPUs (AMD EPYC).", "phonopy, phonon dispersion from given force constants (20 atoms): 2 s on 4 vCPUs (AMD EPYC).", "Together these used 11 vCPU-hours."]}}